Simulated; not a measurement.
{"formula": "KBaPO4", "space_group": "Pnma", "property": "surface energy and band edges", "of": {"face": "(1 0 0)", "termination": "Ba, with O at 0.35 Å beneath it as cut"}, "method": {"name": "r²SCAN on a slab, with HSE06 for the band edges that are marked so", "program": "dft", "known_error": "In our tests on ten faces, ionisation energies were on average 0.4 eV off in HSE06 and 0.8 in r²SCAN, and up to 1.1 and 1.7 too low (MgO), and seven faces' affinities 0.3 and 0.4 eV off on average, and up to 0.9 and 1.2; the surface energy is untested."}, "notes": ["The band edges are the crystal's own, and leave out the face's states in the gap.", "The cut isn't flat, but goes round some atoms.", "The cut breaks 17.7 Ba–O (2.78 to 3.04 Å) and 14.1 K–O (2.89 to 3.15 Å) bonds per nm², for the two new faces together.", "The slab is bare and stoichiometric. A learned potential (PET-OMat) chose its cut and starting positions, from which r²SCAN relaxed it, with its middle held. A reconstruction may have been missed.", "The remaining notes are on the crystal's structure and ground state.", "The gap in r²SCAN is typically 20 to 30% too narrow, by our tests."], "caution": "Some of these results are doubtful; see the notes after them.", "values": {"surface_energy_J_per_m2": 0.73, "ionisation_energy_eV": 4.24, "electron_affinity_eV": -1.67, "ionisation_energy_hse06_eV": 5.03, "electron_affinity_hse06_eV": -1.88, "filled_surface_states_above_valence_top_eV": 0.39, "tensile_surface_stress_averaged_over_directions_N_per_m": 0.0, "outer_atoms_move_out_from_slab_middle_A": {"Ba": -0.17}}, "structure": {"cell": {"a": 7.713, "b": 5.661, "c": 10.004}, "sites": [["K", "4c", 0.1606, 0.25, 0.0853], ["Ba", "4c", 0.4902, 0.25, 0.8062], ["P", "4c", 0.2362, 0.25, 0.4178], ["O", "4c", 0.0354, 0.25, 0.4152], ["O", "4c", 0.3016, 0.25, 0.5645], ["O", "8d", 0.1966, 0.5261, 0.8467]], "relaxed_in": "r²SCAN", "starting_structure": "a measured one from the Crystallography Open Database", "slab": {"atoms": 84, "thickness_A": 23.1, "surface_cell": {"a": 5.66, "b": 10.0, "gamma": 90.0}}}, "ground_state": {"method": "r²SCAN", "program": "dft", "energy_above_hull_meV_per_atom": 0, "magnetic_order": "none"}, "notes_on_the_results": {"notes": ["The slab's lowest empty level lies 2.1 eV below the crystal's conduction band. It isn't counted as a state of the face, since it is bound by under 0.7 eV, if at all, and so probably spreads into the vacuum.", "The surface stress isn't converged with thickness: a thinner slab gives -0.2 N/m."]}, "run_times": {"this_property": ["The learned potential PET-OMat, first guess at the structure, which DFT may not use (28 atoms): 10 s on 4 vCPUs (AMD EPYC).", "The learned potential PET-OMat, screening and relaxations of candidate slabs, 4 runs (at most 128 atoms): from 3.3 min (1 face) to 17 min (13 faces) on 16 vCPUs (AMD EPYC), summing to 32 min.", "r²SCAN relaxation in a fixed cell, 6 runs (cell with vacuum): from 28 s (56 atoms, 9 k-points, 6 steps) to 70 s (84 atoms, 6 k-points, 8 steps) on 16 vCPUs (AMD EPYC), summing to 4.6 min.", "r²SCAN single point, 7 runs (cell with vacuum): from 13 s (56 atoms, 6 k-points) to 46 s (84 atoms, 8 k-points) on 16 vCPUs (AMD EPYC), summing to 3.5 min.", "r²SCAN single point, 5 runs: from 16 s (28 atoms, 36 k-points) to 47 s (56 atoms, 6 k-points, cell with vacuum) on 4 vCPUs (AMD EPYC), summing to 2.2 min.", "r²SCAN single point with band energies, 3 runs (84 atoms, cell with vacuum): from 62 s (8 k-points, bands at 18 k-points) to 1.9 min (12 k-points, bands at 22 k-points) on 16 vCPUs (AMD EPYC), summing to 4.2 min.", "r²SCAN single point with band energies, 2 runs (28 atoms, bands at 1 k-point): 14 s (16 k-points) and 15 s (18 k-points) on 4 vCPUs (AMD EPYC).", "HSE06 single point with band energies (28 atoms, 18 k-points, bands at 1 k-point): 20 s on 16 vCPUs (AMD EPYC).", "HSE06 single point, 3 runs (56 atoms, cell with vacuum): from 46 s (3 k-points) to 81 s (6 k-points) on 16 vCPUs (AMD EPYC), summing to 3.3 min.", "Together these used 13 vCPU-hours.", "These runs were for 3 cuts of its faces together."]}}